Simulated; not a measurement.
{"material": "amorphous Sb₅₈Te₄₂", "family": "infrared chalcogenide glasses", "design": {"base": "Sb", "second": "Te", "second_percent": 42, "third": null, "third_percent": 0, "fourth": null, "fourth_percent": 0}, "nominal_atomic_percent": {"Sb": 58.0, "Te": 42.0}, "method": "One cell of this glass, which learned potentials quenched from the melt and DFT then relaxed. One cell's values scatter about the glass's. The melts were cooled under a load, which was chosen to bring six trial glasses near their measured densities. So fast a quench leaves more disorder than a real glass has, and the composition may really crystallise or unmix. VASP then calculated the cells in r²SCAN+rVV10 at one k-point, without spin. A cell counts as relaxed if no force is over 0.15 eV/Å. A learned potential proposes how the ions follow a strain or a field, and directions in which it slides are pinned. That can leave one cell's modulus a fifth too high. The moduli are Voigt's averages, an upper bound. Neighbours are counted within 0.4 Å of the sum of their covalent radii but not across four-membered rings, and their means are over the atoms. The mean bond length averages each kind of bond's median. The formation energy is from the elements' crystals and molecules, whose runs had their own cutoff and k-meshes, with no correction. The electrons' responses are plain r²SCAN's. The spectrum is of independent electrons on a finer mesh, with the empty bands raised by HSE06's shift. Tauc's line is fitted where α is 100,000 to 400,000 per cm. The index is at 1550 nm, from that spectrum alone. The index leaves out the defects' absorption, below the Tauc gap or under 0.25 eV in r²SCAN. A nearly gapless cell's index can be a fifth from the others'.", "check_against_measurements": {"summary": "Against measurements on chalcogenide films and glasses, this method's mean error, and its root-mean-square error in a change, were: density 3% low and 4% (32 cases, and 1 with no value); Young's modulus 14% low and 20% (32 cases); index 7% high and 11% (18 cases); dielectric constant κ 4% high and 24% (8 cases, and 2 with no value); Tauc gap 22% low and 29% (27 cases). Over amorphous materials of all sorts, they were 1% high and 2% for 50 bond lengths, and 1% high and 13% for 53 coordination numbers. Between like materials the Tauc gap did no better than predicting no change. There were too few cases to judge dielectric constant κ. No formation energy or thermal conductivity was compared.", "properties": {"density": {"bar": "met", "least_change_taken_as_resolved": "10%"}, "Young's modulus": {"bar": "missed, with an error in a change of 20%, against a bar of 13% and 44% for predicting no change", "least_change_taken_as_resolved": "22%"}, "refractive index": {"bar": "missed, with an error in a change of 11%, against a bar of 3.5% and 22% for predicting no change", "least_change_taken_as_resolved": "13%"}, "mean bond length": {"bar": "missed, with an error in a change of 2.7% among films, against a bar of 2% and 22% for predicting no change", "least_change_taken_as_resolved": "4%"}, "mean coordination number": {"bar": "missed, with an error in a change of 13% (15% among films), against a bar of 10% and 69% for predicting no change", "least_change_taken_as_resolved": "17%"}}, "failed": {"Tauc gap, between like materials": "an error in a change of 29%, against a bar of 9% and 24% for predicting no change"}}, "atoms_in_the_cell": {"Sb": 58, "Te": 42}, "density_g_per_cm3": 6.11, "youngs_modulus_gpa": 26.258, "mean_coordination": 2.74, "mean_bond_length_angstrom": 2.92, "formation_energy_ev_per_atom": 0.047, "bulk_modulus_gpa": 20.696, "shear_modulus_gpa": 10.189, "failures": [], "structure_from_the_learned_potential": {"cubic_cell_side_angstrom": 14.834, "positions_angstrom": {"Sb": [[14.114, 8.264, 4.165], [6.801, 1.731, 6.975], [9.749, 0.849, 3.967], [6.336, 13.286, 3.557], [10.219, 8.005, 2.763], [4.575, 14.367, 8.948], [7.291, 4.423, 5.971], [9.387, 10.645, 3.963], [6.958, 7.283, 14.201], [13.768, 1.399, 3.549], [2.249, 6.382, 1.067], [13.728, 1.579, 8.392], [0.957, 6.481, 9.362], [4.157, 2.768, 9.984], [13.116, 6.354, 0.589], [6.053, 8.67, 2.252], [7.406, 10.952, 9.31], [0.382, 7.729, 13.658], [0.155, 10.406, 0.127], [11.886, 11.889, 3.132], [2.932, 11.96, 3.861], [3.26, 10.617, 8.587], [0.526, 4.66, 12.286], [11.56, 2.424, 1.999], [10.772, 8.304, 7.638], [4.905, 4.142, 4.05], [2.129, 6.569, 6.69], [0.606, 2.666, 1.083], [0.818, 2.29, 10.598], [9.875, 6.476, 0.223], [11.654, 6.981, 5.007], [12.762, 9.456, 1.803], [14.625, 13.084, 6.006], [1.038, 2.914, 5.064], [11.794, 4.933, 10.389], [14.427, 0.129, 12.026], [7.169, 5.284, 12.005], [7.418, 0.899, 11.656], [10.734, 10.777, 14.363], [5.744, 1.626, 0.887], [9.861, 5.665, 8.404], [3.718, 14.091, 12.939], [12.012, 4.084, 4.858], [10.981, 13.378, 11.285], [10.948, 12.709, 7.585], [5.8, 5.711, 8.403], [2.562, 3.947, 14.22], [9.154, 14.286, 0.964], [7.06, 2.926, 9.54], [8.589, 4.538, 2.091], [6.978, 9.925, 12.991], [11.702, 1.147, 12.437], [9.686, 8.841, 12.378], [7.85, 7.157, 9.886], [13.605, 9.907, 10.418], [4.104, 10.189, 0.157], [9.689, 2.709, 6.246], [5.928, 13.329, 11.208]], "Te": [[12.759, 7.752, 12.119], [0.724, 0.124, 14.635], [9.883, 4.583, 12.586], [8.499, 13.224, 5.423], [2.119, 13.088, 9.586], [2.824, 2.081, 2.854], [3.818, 5.502, 10.729], [5.021, 2.162, 12.721], [1.729, 10.616, 6.072], [13.017, 11.805, 13.018], [13.145, 3.868, 13.973], [2.552, 11.364, 12.913], [13.734, 4.3, 7.156], [9.03, 14.107, 9.174], [8.475, 2.03, 14.795], [11.925, 14.704, 0.62], [3.731, 6.722, 3.582], [7.968, 9.152, 7.096], [12.206, 0.148, 5.767], [0.313, 13.444, 3.228], [1.715, 8.818, 10.776], [10.625, 10.281, 10.005], [2.049, 9.446, 2.154], [11.065, 2.222, 9.738], [3.357, 4.002, 6.861], [5.241, 13.495, 0.424], [5.455, 9.253, 10.657], [7.764, 6.907, 3.86], [6.864, 1.444, 3.529], [1.423, 0.718, 6.84], [12.676, 10.696, 5.572], [13.849, 8.225, 8.022], [4.601, 7.933, 7.042], [8.041, 10.684, 1.448], [3.973, 7.576, 13.807], [5.583, 12.136, 7.405], [13.268, 13.266, 9.169], [4.189, 14.233, 5.12], [5.506, 10.447, 4.442], [14.698, 5.52, 2.862], [5.891, 4.639, 1.225], [8.887, 12.863, 13.298]]}}, "structure_relaxed_by_dft": {"cubic_cell_side_angstrom": 15.001, "positions_angstrom": {"Sb": [[14.954, 8.386, 3.983], [6.597, 1.811, 7.002], [9.704, 0.666, 4.011], [6.332, 13.169, 3.531], [10.605, 7.975, 2.941], [4.592, 14.392, 9.055], [7.445, 4.438, 5.98], [9.674, 10.579, 3.878], [6.915, 7.412, 14.243], [13.344, 2.75, 3.814], [2.344, 6.346, 0.819], [13.929, 1.66, 8.589], [1.034, 6.496, 9.489], [4.217, 2.686, 10.162], [12.978, 6.087, 0.998], [6.114, 8.675, 2.374], [7.455, 11.097, 9.316], [0.059, 7.417, 14.283], [0.308, 10.218, 0.2], [12.134, 11.935, 3.134], [2.759, 12.063, 3.856], [3.176, 10.655, 8.886], [14.983, 4.716, 12.2], [11.307, 2.562, 1.893], [10.823, 8.262, 7.712], [5.133, 4.234, 4.023], [2.127, 6.693, 6.751], [0.56, 2.804, 0.989], [0.788, 2.331, 10.771], [10.049, 6.796, 0.031], [12.225, 7.238, 5.222], [13.108, 9.469, 1.933], [14.835, 13.43, 6.01], [1.283, 2.923, 5.102], [11.895, 5.115, 10.472], [14.62, 0.138, 12.202], [7.211, 5.358, 12.122], [7.625, 0.842, 11.559], [11.011, 10.934, 14.428], [5.845, 1.496, 0.873], [9.867, 5.589, 8.442], [3.751, 14.321, 13.0], [11.834, 4.385, 5.739], [11.241, 13.506, 11.282], [11.164, 13.083, 7.317], [5.824, 5.815, 8.468], [2.218, 4.062, 13.982], [9.35, 14.354, 0.879], [7.066, 2.955, 9.573], [8.793, 5.021, 2.086], [6.895, 10.091, 13.12], [11.893, 1.122, 12.633], [10.034, 9.06, 12.339], [7.928, 7.179, 9.97], [13.74, 9.96, 10.583], [4.488, 10.29, 14.845], [9.377, 2.287, 6.428], [5.996, 13.454, 11.378]], "Te": [[12.618, 7.895, 12.298], [0.728, 0.202, 14.8], [9.953, 4.775, 12.782], [8.532, 13.284, 5.387], [2.096, 13.32, 9.833], [2.817, 2.24, 2.753], [3.911, 5.499, 10.7], [5.111, 2.147, 12.798], [1.652, 10.815, 6.202], [13.297, 11.967, 13.162], [13.039, 3.8, 14.195], [2.726, 11.515, 13.025], [13.936, 4.436, 7.692], [9.183, 14.342, 9.37], [8.541, 1.828, 14.824], [12.143, 0.002, 0.756], [4.09, 6.801, 3.881], [8.11, 9.304, 7.135], [12.394, 0.259, 5.697], [0.332, 13.594, 3.269], [1.651, 8.809, 11.014], [10.824, 10.571, 10.046], [2.137, 9.312, 2.209], [11.311, 2.325, 10.014], [3.323, 4.102, 6.814], [5.144, 13.683, 0.447], [5.518, 9.411, 10.707], [8.03, 7.104, 3.989], [6.905, 1.265, 3.462], [1.536, 0.727, 6.949], [12.707, 10.988, 5.746], [13.946, 8.18, 8.236], [4.479, 8.139, 7.364], [8.213, 10.636, 1.455], [4.003, 7.657, 13.713], [5.511, 12.127, 7.496], [13.384, 13.277, 9.111], [4.17, 14.29, 5.034], [5.538, 10.471, 4.512], [0.253, 5.581, 3.146], [6.141, 4.682, 1.245], [9.176, 12.954, 13.402]]}}, "run_times": ["melt and quench on a learned NEP in LAMMPS, and an anneal on PET-MAD-S 1.6, 6 runs (100 atoms): 1,549 to 1,706 s each on 4 vCPUs (AMD EPYC).", "r²SCAN+rVV10 relaxation in VASP, 6 runs (100 atoms): 761 to 1,752 s each on 16 vCPUs (AMD EPYC).", "r²SCAN response to a field in VASP (100 atoms): 15,317 s on 16 vCPUs (AMD EPYC).", "r²SCAN+rVV10 force constants in VASP (100 atoms): 723 s on 16 vCPUs (AMD EPYC).", "r²SCAN+rVV10 elastic constants in VASP, 6 runs (100 atoms): 1,258 to 2,145 s each on 16 vCPUs (AMD EPYC).", "HSE06 levels in VASP, 4 runs (100 atoms): 147 to 256 s each on 16 vCPUs (AMD EPYC).", "r²SCAN optical spectrum in VASP, 4 runs (100 atoms): 473 to 1,103 s each on 16 vCPUs (AMD EPYC).", "r²SCAN response to a field in VASP, with no result, 3 runs: 87 to 118 s each on 16 vCPUs (AMD EPYC)."]}